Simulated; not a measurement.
{"formula": "BaCaGe", "space_group": "Pnma", "property": "orbital make-up of the electronic states", "method": {"name": "r²SCAN, with Löwdin's projections of the states", "program": "our DFT code", "known_error": "In our tests on 61 crystals, our DFT code and VASP agreed within 0.05 eV on a centre and 1 point on a share nine times in ten, but another choice of orbitals often changes a share by 10 to 60% of itself, and typically moves a centre by 0.1 eV, or by 0.3 for an early metal's d and 0.7 for a metal's p."}, "notes": ["Our DFT code projects the states on free atoms' orbitals, made orthogonal by Löwdin's method, and our own script averages over energy, so counts and shares are approximate.", "A shell's centre is the mean energy of the middle 80% of its filled states, over all its element's atoms, and its marks are the means around their 10% and 90% points. Its count includes its share of the bonds, so a formally empty shell has one too.", "Energies are from the valence-band top, and states are counted down to −17 eV. A shell may have gaps between its marks, so its centre is a mean and needn't be a level. Weight in a distant band can pull a mark far out, and the centre too.", "The shares of the highest filled and the lowest empty state are means over any states that are degenerate with them. Those within 0.3 eV can differ, since a flatter band nearby can outweigh that state.", "The rest of the states lies in shells that aren't named, such as most elements' outer s, or in no orbital, as between the atoms. Most metals' empty p shells aren't projected on, so their neighbours' counts and shares take in part of that weight.", "The empty d shells of Ba and Ca are projected on for the shares, and not for the counts.", "The d shells of Ba and Ca are wide enough to take in part of the neighbours' states, so their weight in the filled states can be too high.", "These states are calculated without spin–orbit coupling, which would split Ba 5p."], "caution": "The crystal's structure or ground state is in some doubt; see the notes after the results.", "structure": {"cell": {"a": 8.601, "b": 5.092, "c": 9.135}, "sites": [["Ba", "4c", 0.0276, 0.25, 0.1765], ["Ca", "4c", 0.1419, 0.25, 0.5759], ["Ge", "4c", 0.2827, 0.25, 0.8931]], "relaxed_in": "r²SCAN", "starting_structure": "a calculated one from the Materials Project"}, "values": {"filled_shells": {"Ba 5p": {"electrons_per_atom": 6.0, "centre_eV": -13.82, "lower_mark_eV": -14.0, "upper_mark_eV": -13.7}, "Ge 4s": {"electrons_per_atom": 1.7, "centre_eV": -7.1, "lower_mark_eV": -7.3, "upper_mark_eV": -6.6}, "Ge 4p": {"electrons_per_atom": 4.4, "centre_eV": -0.85, "lower_mark_eV": -1.8, "upper_mark_eV": -0.3}}, "shares_within_0.3_eV_of_the_valence_band_top_percent": {"Ge 4p": 66, "Ca 3d": 16, "Ba 5d": 13, "the rest": 5}, "shares_within_0.3_eV_of_the_conduction_band_bottom_percent": {"Ba 5d": 58, "Ca 3d": 20, "Ge 4p": 12, "Ge 4s": 1, "the rest": 10}, "shares_of_the_highest_filled_state_percent": {"Ge 4p": 86, "Ca 3d": 6, "Ba 5d": 3, "the rest": 6}, "shares_of_the_lowest_empty_state_percent": {"Ba 5d": 59, "Ca 3d": 20, "Ge 4p": 8, "Ge 4s": 1, "the rest": 12}}, "ground_state": {"method": "r²SCAN", "program": "our DFT code", "energy_above_hull_meV_per_atom": 0, "magnetic_order": "none"}, "notes_on_the_results": {"notes": ["The highest energy at which Ba 5p holds most of the states is −13.59 eV, and the next band begins 5.90 eV above that.", "The remaining notes are on the crystal's structure and ground state.", "In r²SCAN, a gap as narrow as this crystal's is often half the real one, or less."]}, "run_times": {"this_property": ["Our DFT code, r²SCAN single point with density of states, 2 runs (12 atoms, 96 k-points, 462-point k-mesh for the density of states): 28 to 33 s each on 16 vCPUs (AMD EPYC).", "Of these, the runs added for the analysis of the shells used 7.5 vCPU-minutes.", "Of these, the runs added for the analysis of the band edges used 8.8 vCPU-minutes."]}}